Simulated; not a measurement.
{"formula": "Cr5P3", "space_group": "I4/mcm", "property": "altermagnetism and spin splitting", "method": {"name": "r²SCAN", "program": "dft", "known_error": "Its classing of a given order agreed with a second analysis for all 137 antiferromagnets in our tests, and r²SCAN overstated the largest splitting by 40% in the one metal that we set against photoemission (Yang et al., arXiv:2405.12575)."}, "notes": ["The remaining notes are on the crystal's structure and ground state.", "r²SCAN puts the magnetic metals Cr, Fe and Co too low in energy beside many of their compounds, so one that has been made can seem unstable, most of all where that element is among its competing phases.", "r²SCAN can give a metal moments that are too large, or that the real one lacks, and can choose the wrong order."], "caution": "The crystal's structure or ground state is in some doubt; see the notes after the results.", "values": {"is_altermagnet": true, "largest_spin_moment_within_a_sphere_μB": 2.12, "wave_type": "g", "mean_splitting_in_the_top_1_eV_of_filled_states_eV": 0.025, "mean_splitting_in_the_bottom_1_eV_of_empty_states_eV": 0.022, "largest_spin_polarisation_of_a_current_percent": 0, "is_clearly_below_other_sorts_of_order": false}, "structure": {"cell": {"a": 8.897, "c": 4.87}, "sites": [["Cr", "4b", 0, 0.5, 0.25], ["Cr", "16k", 0.0771, 0.2186, 0], ["P", "4a", 0, 0, 0.25], ["P", "8h", 0.1605, 0.6605, 0]], "relaxed_in": "r²SCAN", "starting_structure": "a calculated one from the Alexandria database"}, "ground_state": {"method": "r²SCAN", "program": "dft", "energy_above_hull_meV_per_atom": 103, "magnetic_order": "antiferromagnetic"}, "notes_on_the_results": {"notes": ["In the calculated order, spins are opposed in all of the Cr1–Cr1 pairs at 2.44 Å and in all of the Cr2–Cr2 pairs at 2.57 Å. An element's sites are numbered as they come in the structure. The real crystal's pattern can be another.", "It is an altermagnet, of g-wave type. No translation or inversion takes one spin's atoms to the other's, but a twofold rotation does. So the two spins' bands are split, with a sign that changes across four surfaces through Γ. Of the orders that were searched, the best that isn't an altermagnet lies 33 meV per Cr higher. An order that alternates from cell to cell is no altermagnet. For each of the 3 distinct ways to double the cell, the one that is most like this order was also run, with no atom moved from this order's own relaxed structure. The one that alternates across the (100) planes couldn't be compared, since a run failed or didn't keep the moments. So the altermagnet isn't ranked against other sorts of order.", "The splittings leave out spin–orbit coupling, and are between each band and the same band of the other spin at its k-point. A mean splitting is over a mesh of 1,009 k-points that is skewed to keep off the planes where symmetry allows no splitting. The largest splitting found in the top 1 eV of the filled states is 0.28 eV, between −0.70 and −0.42 eV from the Fermi level, at a point near k = (0.49, 0.22, 0.04). Bands are paired in order of energy, which understates a splitting where they cross. By its symmetry, a current is unpolarised in every direction. Here k is in the reciprocal axes of the conventional cell.", "The remaining notes are on the crystal's structure and ground state.", "In its magnetic order, a distortion shifts atoms by up to 0.04 Å, which is averaged out in the structure that is given."]}, "run_times": {"this_property": ["r²SCAN single point with band energies (16 atoms, 500 k-points, bands at 504 k-points, spin-polarised): 96 s on 16 vCPUs (AMD EPYC).", "r²SCAN single point, 4 runs (spin-polarised): from 14 s (16 atoms, 256 k-points) to 2.4 min (32 atoms, 128 k-points) on 16 vCPUs (AMD EPYC), summing to 5.4 min.", "Together these used 1.9 vCPU-hours."]}}